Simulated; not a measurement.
{"formula": "Mg2HfRh5B2", "space_group": "P4/mbm", "property": "orbital make-up of the electronic states", "method": {"name": "r²SCAN, with Löwdin's projections of the states", "program": "our DFT code", "known_error": "In our tests on 61 crystals, our DFT code and VASP agreed within 0.05 eV on a centre and 1 point on a share nine times in ten, but another choice of orbitals often changes a share by 10 to 60% of itself, and typically moves a centre by 0.1 eV, or by 0.3 for an early metal's d and 0.7 for a metal's p."}, "notes": ["Our DFT code projects the states on free atoms' orbitals, made orthogonal by Löwdin's method, and our own script averages over energy, so counts and shares are approximate.", "A shell's centre is the mean energy of the middle 80% of its filled states, over all its element's atoms, and its marks are the means around their 10% and 90% points. Its count includes its share of the bonds, so a formally empty shell has one too.", "Energies are from the Fermi level, and states are counted down to −12 eV, or −17 for Hf 5d and B 2p. A shell may have gaps between its marks, so its centre is a mean and needn't be a level. Weight in a distant band can pull a mark far out, and the centre too.", "Densities of states are of both spins, and are converged to about 5%, except beside narrow peaks and in dips. Those at the Fermi level are averaged over about 0.1 eV, so beside a steep edge they take in its tail.", "The rest of the states lies in shells that aren't named, such as most elements' outer s, or in no orbital, as between the atoms. Most metals' empty p shells aren't projected on, so their neighbours' counts and shares take in part of that weight.", "These states are calculated without spin–orbit coupling, which would split Hf 5d."], "structure": {"cell": {"a": 9.523, "c": 2.996}, "sites": [["Mg", "4g", 0.1768, 0.6768, 0], ["Hf", "2a", 0, 0, 0], ["Rh", "2c", 0, 0.5, 0.5], ["Rh", "8j", 0.0713, 0.2225, 0.5], ["B", "4g", 0.3786, 0.8786, 0]], "relaxed_in": "r²SCAN", "starting_structure": "a calculated one from the Alexandria database"}, "values": {"filled_shells": {"Hf 5d": {"electrons_per_atom": 2.9, "centre_eV": -3.04, "lower_mark_eV": -5.0, "upper_mark_eV": -0.7}, "Rh 4d": {"electrons_per_atom": 8.4, "centre_eV": -2.97, "lower_mark_eV": -5.4, "upper_mark_eV": -1.2}, "B 2p": {"electrons_per_atom": 2.5, "centre_eV": -4.56, "lower_mark_eV": -6.3, "upper_mark_eV": -1.2}}, "states_at_the_fermi_level_per_eV_per_atom": 0.23, "mean_states_per_eV_per_atom_in_ranges_from_the_fermi_level": {"−1.5 to 0 eV": 0.59, "−0.3 to 0 eV": 0.28, "0 to 0.3 eV": 0.22, "0 to 1.5 eV": 0.34}, "shares_at_the_fermi_level_percent": {"Rh 4d": 50, "Hf 5d": 14, "B 2p": 14, "the rest": 22}, "states_at_the_fermi_level_per_eV_per_atom_of_its_element": {"Hf 5d": 0.33, "Rh 4d": 0.23, "B 2p": 0.16}}, "ground_state": {"method": "r²SCAN", "program": "our DFT code", "energy_above_hull_meV_per_atom": 65, "magnetic_order": "none"}, "notes_on_the_results": {"notes": ["Within 1.5 eV of the Fermi level the density of states, per eV and atom and averaged over about 0.1 eV, is highest (1.26) at the lower end of that range. Within 1.5 eV of the Fermi level it is lowest (0.20) at +0.25 eV."]}, "run_times": {"this_property": ["Our DFT code, r²SCAN single point with density of states (20 atoms, 192 k-points, 1,078-point k-mesh for the density of states): 39 s on 16 vCPUs (Intel Xeon)."]}}